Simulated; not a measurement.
{"film": "amorphous In–Ga–Zn oxide (In:Ga:Zn = 1:2:1)", "defect": "an oxygen vacancy", "method": "Plane-wave PAW DFT in VASP 6.6.1, with the potentials In_d, Ga_d_GW, Zn, O and H, at 450 eV, in a periodic amorphous cell of about 72 metal atoms, made self-consistent at the one k-point (¼, ¼, ¼). Each run begins with a rough one in PBEsol, which in a charged cell gives a BRMIX warning, as it starts from neutral atoms. Every run is a single point at a structure that r²SCAN relaxed in our DFT code, in a cell that a learned potential had quenched. A defect's structure is a minimum from a search about one site. It needn't be the lowest there, nor its charge the stable one. The cell has one defect for about 100 O, and a uniform background cancels any charge. Its O are matched to the perfect film's by the least movement, which also names any vacant site, and a distance from the defect is from the nearest of that site and its H. r²SCAN and LAK are meta-GGAs, and HSE06 is a screened hybrid. A quadrupole coupling, as NMR sees it, is C_Q = eQV_zz/h, where V_zz is the largest principal value in size of the electric field gradient at the nucleus, with the atoms at rest and no spin. η is that tensor's asymmetry, from 0 to 1, and near 1 the sign of C_Q means little. Q is 2.85783 for ²H, −25.58 for ¹⁷O, 772 for ¹¹⁵In, 107 for ⁷¹Ga and 122 for ⁶⁷Zn, in mb (Pyykkö, Mol. Phys. 116, 1328, 2018), the last good to 8%. The cores are frozen, so their polarisation is left out. The atoms described are any H, any hydroxyl's O, the nearest metal to any H on metal and, where electrons are trapped, the nearby metal or pair of metals whose spheres gain most s electrons in r²SCAN. Beside an H, those must also match the metals that hold the electrons in our DFT code. If that leaves no O or no metal, the most changed one is added, which is that within 4 Å whose 1s level the defect moves most, up or down. In, Ga and Zn count as bonded to O within 2.65, 2.35 and 2.5 Å, and to H within 2.45, 2.2 and 2.25, and H to O within 1.3.", "film's_making": "The film is modelled by 8 cubic, periodic and stoichiometric cells of 171 atoms, with no surface and no hydrogen of their own. A learned potential cooled each from a melt, at 10 K/ps from 1,900 to 700 K, at no pressure. r²SCAN relaxed the cells to zero pressure, though a cube keeps a shear stress of about 1 GPa, and aged them: it put a vacancy (neutral, and +2) or a proton at each O, or a hydride beside each metal atom, relaxed, undid that and relaxed again, and kept any form that was over 0.04 eV lower with no O–O or metal–metal bond. A wider search can still find lower ones. A sputtered or ALD film isn't made so, and its structure may differ.", "known_errors": "Against PySCF's r²SCAN with all electrons in 11 small molecules, the gradients at In, Ga and Zn were on average 10 to 12% too small with the usual potentials, and 2 to 4% with semicore ones, which free the next s and p shells. With either they were about 4% too small at O, and 3% too large at H. In four cells of amorphous InGaZnO₄, semicore potentials raised In's by 10%, Ga's by 9% and Zn's by 4%. No value here is corrected for that. In five defects' cells with the usual potentials, a cutoff of 600 eV or four k-points moved an element's in r²SCAN by under 1% on average. No larger cell was tried, and no second code has repeated a film.", "lab_check": "Against seven measured couplings of Zn, Ga and O in crystalline oxides and hydroxides, r²SCAN's median miss was 20%, which misses our bar of 15%, LAK's 20% and HSE06's 18%. r²SCAN's were 20 to 26% too small at three Ga, 43% at the one Zn, and up to 17% too large at three O. With semicore potentials, which we tried afterwards, its median miss was 18%. We found none at In or H, or in a film.", "series": "Quadrupole couplings: oxygen vacancies in amorphous In–Ga–Zn oxide (In:Ga:Zn = 1:2:1)", "cell": {"name": "cell 2, site 80", "atoms_with_no_defect": "In18 Ga36 Zn18 O99", "side_Å": 12.88, "film's_density_g/cm³": 5.66}, "charge": "+2", "metals_about_the_vacant_site_in_the_perfect_film": "InGa2", "atoms_within_4_Å_of_the_defect_or_described_below,_by_their_numbers_in_this_cell,_xyz_in_Å": "the vacant site: 0.00 0.00 0.00; O 118: -0.56 -1.67 0.29; In 1: 1.53 -0.90 0.29; Ga 39: -1.86 -0.44 -0.32; O 117: 1.51 1.27 -0.01; O 73: -1.23 0.93 -1.48; Ga 42: 0.01 2.05 -0.68; O 127: -2.12 0.42 1.31; O 103: 1.44 0.64 2.65; O 137: -0.89 3.05 0.57; O 109: -2.10 -1.47 -2.03; O 131: 3.08 -0.72 -1.17; O 108: 1.57 -2.96 -0.45; Ga 29: -0.16 -3.47 -0.29; O 154: 3.22 -1.08 1.51; O 166: -0.64 -1.50 3.34; Zn 62: -2.27 -0.63 2.90; In 5: 2.52 2.35 1.50; Ga 40: -1.67 -0.20 -3.48; O 95: -3.80 -0.04 -0.73; O 89: 0.31 3.38 -1.92; In 13: -2.71 2.38 1.53; O 115: 2.33 1.39 -2.87", "about_this_form": ["The film doesn't go back once this defect is undone, so its changes include a lasting rearrangement."], "nuclei": [{"nucleus": "¹⁷O of atom 127", "is": "the most changed O within 4 Å", "neighbours_(and_how_many_O_each_metal_has)": "Ga at 1.86 Å (5 O), Zn at 1.91 Å (4 O), In at 2.06 Å (5 O)", "from_the_defect_Å": 2.53, "in_the_perfect_film": "Ga at 1.88 Å (4 O), Zn at 2.01 Å (4 O), In at 2.16 Å (5 O), In at 2.49 Å (7 O)", "moved_from_there_Å": 0.66, "in_the_perfect_film_in_r²SCAN": {"C_Q_MHz": -3.84, "η": 0.75}, "C_Q_MHz": {"r²SCAN": 5.37, "LAK": 4.99, "HSE06": 5.61}, "η": {"r²SCAN": 0.5, "LAK": 0.52, "HSE06": 0.51}}, {"nucleus": "¹¹⁵In of atom 13", "is": "the most changed metal within 4 Å", "neighbours": "O at 2.06, 2.09, 2.12, 2.17 and 2.37 Å; nearest metal Zn at 2.86 Å", "from_the_defect_Å": 3.92, "in_the_perfect_film": "O at 2.09, 2.10, 2.12, 2.16 and 2.39 Å; nearest metal Zn at 2.97 Å", "moved_from_there_Å": 0.15, "in_the_perfect_film_in_r²SCAN": {"C_Q_MHz": -212, "η": 0.54}, "C_Q_MHz": {"r²SCAN": 233, "LAK": 232, "HSE06": 247}, "η": {"r²SCAN": 0.39, "LAK": 0.38, "HSE06": 0.37}}], "other_atoms_within_4_Å": {"columns": "the atom (and its neighbours), its distance from the defect in Å, C_Q in MHz in the perfect film in r²SCAN, the same here in r²SCAN, LAK and HSE06, and η here in r²SCAN", "rows": ["O 118 (InGa2) 1.79 4.66 5.55 5.22 5.74 0.31", "In 1 (5 O) 1.80 -213 159 157 170 0.79", "Ga 39 (5 O, was 4 O) 1.94 -5.9 19.6 19.8 20.3 0.30", "O 117 (In2Ga, was InGa2) 1.98 4.59 6.08 5.80 6.28 0.30", "O 73 (InGa3, was In2Ga2) 2.14 3.46 3.08 2.85 3.23 0.66", "Ga 42 (4 O, was 5 O) 2.16 12.7 -11.0 -11.0 -11.3 0.64", "O 103 (In2Ga) 3.08 3.56 3.50 3.21 3.73 0.71", "O 137 (InGa2) 3.22 4.32 4.53 4.31 4.71 0.28", "O 109 (InGa3) 3.27 4.02 2.65 -2.61 2.75 0.99", "O 131 (In2Ga) 3.37 5.50 4.95 4.60 5.19 0.72", "O 108 (In2Ga) 3.38 5.10 4.22 3.83 4.45 0.81", "Ga 29 (4 O) 3.49 17.2 -21.1 -21.1 -22.1 0.28", "O 154 (In2Ga) 3.71 4.61 5.09 4.70 5.32 0.46", "O 166 (InGaZn) 3.72 4.28 5.03 4.74 5.19 0.60", "Zn 62 (4 O) 3.73 28.9 34.8 35.4 35.0 0.18", "In 5 (5 O) 3.75 -268 -179 -176 -188 0.59", "Ga 40 (5 O) 3.87 -29.6 18.7 18.8 19.2 0.42", "O 95 (In2Ga2) 3.87 3.27 -1.63 -1.56 1.74 0.99", "O 89 (InGa2, was InGa3) 3.90 -3.22 5.64 5.28 5.84 0.40", "O 115 (Ga2Zn) 3.95 4.05 3.24 3.03 3.33 0.16"]}, "run_times": ["r²SCAN ground state, with core levels and field gradients, in VASP, 2 runs (170 to 171 atoms): 458 to 745 s each on 16 vCPUs (AMD EPYC).", "LAK ground state, with core levels and field gradients, in VASP (170 atoms): 972 s on 16 vCPUs (AMD EPYC).", "HSE06 ground state, with core levels and field gradients, in VASP (170 atoms): 3,169 s on 16 vCPUs (Intel Xeon)."]}